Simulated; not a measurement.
{"material": "amorphous Ga₀.₆Ge₀.₄O₁.₇ on GaN", "family": "amorphous insulators on GaN and silicon carbide", "design": {"channel": "GaN", "host": "Ga", "guest": "Ge", "share": 0.4, "nitrogen": 0}, "what": "one cell of amorphous Ga₀.₆Ge₀.₄O₁.₇", "formula": "Ga26Ge17O73", "method": "Quenched from the melt with the learned potential PET-MAD, which also gave the vibrations, and relaxed with its cell in r²SCAN (our DFT code). The gap with vibrations is from one snapshot, so its difference from the gap at rest is noisy. A gap is at Γ. It passes over one filled level for every 20 anions, and up to as many empty ones that are spread over fewer than ten atoms. The optical permittivity is from r²SCAN in VASP.", "check_against_measurements": {"summary": "Barriers for holes were compared with 18 photoemission values from three groups, mostly of simple oxides on GaN. A change of insulator within one group's values was 0.63 eV off, against 1.03 eV for predicting no change, but among the metal oxides alone it was hardly better than predicting no change. Barriers for electrons failed the same check (1.6 eV off, no better than no change), and oxynitrides, the interface's own dipole and the other properties are unchecked.", "properties": {"barrier for holes": {"bar": "missed, with an error in a change of 0.63 eV, where 0.5 was allowed and predicting no change gives 1.03", "least_change_taken_as_resolved": "0.65 eV"}}, "failed": {"barrier for electrons": "an error in a change of 1.63 eV, against a bar of 0.50 and 1.60 for predicting no change"}}, "known_limit": "Against 12 measured cases on GaN and SiC, ten of this method's conduction edges were within about 0.8 eV, as often high as low. MgO's was about 3 eV too low, and that of an oxide of Al and Ti 1.5 eV too high. So a change in the barrier for electrons between insulators was no better than predicting none.", "caveats": ["By our own rule, a cell is partly crystallised if its cations' strongest Bragg peak is over half a perfect crystal's. Glassy ones have 0.15 to 0.4 of it, and some lie between.", "The hybrid's gaps of these glasses can miss those of real films by about 2 eV either way. Silica's is 9.9 eV against a measured 8.9 (Afanas'ev and Stesmans, 2000), and MgO's barriers on GaN are 2.3 eV for holes and 0.1 for electrons, against a measured 1.2 and 2.8 (Supardan and colleagues, 2019)."], "quench_ps": 15.0, "partly_crystallised": false, "density_g_cm3": 4.212, "optical_permittivity_zz": 2.82, "gap_ev": {"r2scan": 3.011, "hse06": 4.187, "dielectric_dependent_pbe0": 6.023, "dielectric_dependent_pbe0_with_vibrations": 5.892}, "cations": {"Ga": {"anions_around": 4.5, "median_bond_angstrom": 1.879}, "Ge": {"anions_around": 4.412, "median_bond_angstrom": 1.787}}, "largest_force_left_ev_angstrom": 0.05, "structure_from_learned_potential": {"lattice_angstrom": [[11.846, 0.0, 0.0], [0.0, 11.846, 0.0], [0.0, 0.0, 11.846]], "sites_fractional": [["Ga", 0.2988, 0.459, 0.1909], ["O", 0.9974, 0.4844, 0.4125], ["O", 0.1425, 0.4614, 0.2257], ["O", 0.3839, 0.224, 0.4812], ["O", 0.1421, 0.2048, 0.1574], ["O", 0.0211, 0.8402, 0.4132], ["Ga", 0.8064, 0.3277, 0.1876], ["Ga", 0.2715, 0.5778, 0.5491], ["O", 0.0968, 0.3944, 0.011], ["Ge", 0.1162, 0.1336, 0.4196], ["O", 0.2478, 0.4509, 0.453], ["O", 0.4409, 0.2728, 0.7144], ["Ge", 0.9006, 0.3019, 0.7471], ["Ge", 0.4212, 0.5698, 0.7853], ["O", 0.608, 0.1043, 0.5658], ["O", 0.3094, 0.4761, 0.0389], ["O", 0.5486, 0.719, 0.3412], ["Ge", 0.0237, 0.672, 0.0618], ["O", 0.8869, 0.8635, 0.6216], ["O", 0.2816, 0.3796, 0.8526], ["Ga", 0.9643, 0.959, 0.5162], ["Ga", 0.1206, 0.0547, 0.1178], ["O", 0.0764, 0.0909, 0.5574], ["O", 0.2538, 0.8647, 0.4192], ["Ga", 0.1067, 0.1695, 0.6874], ["Ga", 0.19, 0.5046, 0.9311], ["O", 0.6327, 0.9191, 0.1813], ["O", 0.6226, 0.485, 0.6963], ["O", 0.9776, 0.8136, 0.0655], ["O", 0.7772, 0.2503, 0.4353], ["O", 0.1604, 0.6588, 0.434], ["O", 0.8643, 0.3764, 0.8698], ["O", 0.1911, 0.2948, 0.6435], ["O", 0.4995, 0.3759, 0.1012], ["Ga", 0.2781, 0.983, 0.7938], ["Ge", 0.5229, 0.1915, 0.4525], ["O", 0.3777, 0.5752, 0.2469], ["O", 0.3868, 0.6577, 0.463], ["O", 0.5707, 0.2709, 0.325], ["Ga", 0.3148, 0.1896, 0.1377], ["Ga", 0.2582, 0.957, 0.2813], ["O", 0.053, 0.4951, 0.8435], ["Ge", 0.5892, 0.9621, 0.5192], ["O", 0.6295, 0.9016, 0.6685], ["O", 0.2829, 0.6117, 0.8324], ["O", 0.5911, 0.3057, 0.5335], ["Ge", 0.4698, 0.5892, 0.3577], ["Ga", 0.6657, 0.3806, 0.4088], ["O", 0.9182, 0.5833, 0.0128], ["O", 0.7656, 0.0814, 0.2747], ["Ga", 0.517, 0.9974, 0.24], ["Ga", 0.69, 0.7265, 0.4019], ["Ga", 0.513, 0.3901, 0.6415], ["Ge", 0.3001, 0.2805, 0.7465], ["O", 0.1291, 0.2803, 0.4243], ["Ga", 0.752, 0.1767, 0.5718], ["O", 0.5328, 0.0456, 0.3922], ["O", 0.7728, 0.2472, 0.7013], ["Ge", 0.9393, 0.9327, 0.9798], ["Ga", 0.0957, 0.4031, 0.5343], ["Ga", 0.202, 0.7272, 0.7675], ["O", 0.3915, 0.5023, 0.6516], ["Ga", 0.4875, 0.8348, 0.7009], ["O", 0.1541, 0.6433, 0.0107], ["O", 0.2395, 0.1312, 0.7708], ["O", 0.2499, 0.7309, 0.6162], ["O", 0.36, 0.2368, 0.9965], ["O", 0.6951, 0.2475, 0.1229], ["O", 0.4922, 0.696, 0.7611], ["O", 0.3266, 0.313, 0.247], ["O", 0.9987, 0.0696, 0.3549], ["O", 0.9111, 0.9003, 0.8426], ["O", 0.0341, 0.684, 0.224], ["O", 0.7653, 0.4682, 0.5068], ["O", 0.1115, 0.9218, 0.2166], ["O", 0.8205, 0.6673, 0.3602], ["Ge", 0.8653, 0.1507, 0.3592], ["O", 0.8488, 0.0675, 0.5018], ["Ge", 0.7709, 0.9657, 0.1843], ["Ge", 0.1536, 0.7923, 0.5026], ["Ge", 0.9613, 0.4453, 0.9598], ["O", 0.0465, 0.0314, 0.9908], ["O", 0.2402, 0.0905, 0.3602], ["O", 0.9239, 0.2547, 0.264], ["Ge", 0.404, 0.3783, 0.9745], ["O", 0.685, 0.6823, 0.5652], ["O", 0.4184, 0.9443, 0.778], ["O", 0.7566, 0.436, 0.2886], ["O", 0.2754, 0.0356, 0.137], ["O", 0.8531, 0.5971, 0.6929], ["O", 0.0494, 0.7, 0.7559], ["O", 0.4035, 0.8953, 0.2767], ["O", 0.9162, 0.3812, 0.0969], ["O", 0.9679, 0.3873, 0.6415], ["Ga", 0.0025, 0.5509, 0.7082], ["Ga", 0.8503, 0.5206, 0.3852], ["O", 0.8604, 0.8704, 0.2552], ["O", 0.4761, 0.1346, 0.1725], ["Ge", 0.0004, 0.83, 0.2626], ["O", 0.4817, 0.4723, 0.8813], ["Ga", 0.0012, 0.8435, 0.7342], ["O", 0.0899, 0.8861, 0.6028], ["Ga", 0.4038, 0.8073, 0.4116], ["Ga", 0.7462, 0.8169, 0.6139], ["Ge", 0.7323, 0.5493, 0.6264], ["Ga", 0.0579, 0.3358, 0.1557], ["O", 0.1743, 0.8753, 0.8155], ["O", 0.9888, 0.1871, 0.7768], ["O", 0.8196, 0.9878, 0.0474], ["O", 0.1317, 0.53, 0.6189], ["Ga", 0.0962, 0.5687, 0.3278], ["O", 0.4654, 0.8773, 0.5391], ["O", 0.5453, 0.4848, 0.4185], ["Ge", 0.5593, 0.2607, 0.1713], ["Ga", 0.2891, 0.3115, 0.3994], ["O", 0.6986, 0.8766, 0.4603]]}, "structure_after_r2scan": {"lattice_angstrom": [[11.987, 0.141, 0.017], [0.141, 11.818, 0.136], [0.017, 0.136, 11.734]], "sites_fractional": [["Ga", 0.3009, 0.4581, 0.1926], ["O", 0.9967, 0.4862, 0.4105], ["O", 0.1452, 0.4617, 0.2245], ["O", 0.3835, 0.2161, 0.482], ["O", 0.1448, 0.206, 0.1539], ["O", 0.0187, 0.8257, 0.4036], ["Ga", 0.8122, 0.3204, 0.1887], ["Ga", 0.2694, 0.5746, 0.5436], ["O", 0.0991, 0.3982, 0.0085], ["Ge", 0.1119, 0.13, 0.4373], ["O", 0.2486, 0.4445, 0.454], ["O", 0.4418, 0.2711, 0.7205], ["Ge", 0.9003, 0.3045, 0.7516], ["Ge", 0.4182, 0.5719, 0.7825], ["O", 0.6062, 0.103, 0.5715], ["O", 0.3077, 0.4784, 0.0387], ["O", 0.5417, 0.7263, 0.339], ["Ge", 0.0227, 0.6738, 0.0558], ["O", 0.8829, 0.8498, 0.6157], ["O", 0.2824, 0.3847, 0.8519], ["Ga", 0.9531, 0.9434, 0.5021], ["Ga", 0.1252, 0.0583, 0.113], ["O", 0.0771, 0.0991, 0.5784], ["O", 0.2528, 0.8622, 0.4157], ["Ga", 0.1078, 0.1784, 0.7031], ["Ga", 0.1891, 0.5066, 0.9268], ["O", 0.6371, 0.9246, 0.1765], ["O", 0.6267, 0.4779, 0.6996], ["O", 0.9777, 0.8181, 0.0616], ["O", 0.7698, 0.2437, 0.442], ["O", 0.1676, 0.656, 0.423], ["O", 0.8626, 0.385, 0.8705], ["O", 0.1935, 0.2987, 0.6493], ["O", 0.4975, 0.3763, 0.1002], ["Ga", 0.2768, 0.9833, 0.7944], ["Ge", 0.5235, 0.1937, 0.455], ["O", 0.3813, 0.57, 0.2471], ["O", 0.3876, 0.6559, 0.4635], ["O", 0.5688, 0.2767, 0.3261], ["Ga", 0.3185, 0.1902, 0.1374], ["Ga", 0.2581, 0.9614, 0.2838], ["O", 0.0508, 0.4989, 0.8408], ["Ge", 0.5901, 0.9616, 0.52], ["O", 0.6307, 0.8958, 0.6698], ["O", 0.2809, 0.6133, 0.828], ["O", 0.5839, 0.3099, 0.5339], ["Ge", 0.4718, 0.5924, 0.3561], ["Ga", 0.6691, 0.379, 0.4102], ["O", 0.919, 0.5839, 0.0154], ["O", 0.7639, 0.0785, 0.2797], ["Ga", 0.5209, 0.9985, 0.2411], ["Ga", 0.6823, 0.7216, 0.3999], ["Ga", 0.5144, 0.3892, 0.6499], ["Ge", 0.3022, 0.2804, 0.7516], ["O", 0.1251, 0.2781, 0.4284], ["Ga", 0.7489, 0.1699, 0.5817], ["O", 0.5393, 0.0485, 0.3928], ["O", 0.7777, 0.2438, 0.7068], ["Ge", 0.9436, 0.9432, 0.9746], ["Ga", 0.0964, 0.4016, 0.536], ["Ga", 0.1968, 0.7288, 0.7628], ["O", 0.3935, 0.5032, 0.6497], ["Ga", 0.489, 0.8362, 0.7036], ["O", 0.1506, 0.648, 0.9996], ["O", 0.2421, 0.1352, 0.7834], ["O", 0.2425, 0.7279, 0.61], ["O", 0.3618, 0.2391, 0.9951], ["O", 0.6973, 0.2498, 0.1238], ["O", 0.4916, 0.6945, 0.7603], ["O", 0.324, 0.3092, 0.248], ["O", 0.9972, 0.0587, 0.3769], ["O", 0.9144, 0.9135, 0.8363], ["O", 0.0346, 0.6831, 0.2164], ["O", 0.771, 0.4612, 0.5085], ["O", 0.1119, 0.9259, 0.2141], ["O", 0.812, 0.6645, 0.3547], ["Ge", 0.8599, 0.1435, 0.368], ["O", 0.8412, 0.0585, 0.5094], ["Ge", 0.7729, 0.9702, 0.1819], ["Ge", 0.1503, 0.7882, 0.4937], ["Ge", 0.9621, 0.4472, 0.959], ["O", 0.0552, 0.0325, 0.9843], ["O", 0.2315, 0.0911, 0.3662], ["O", 0.9225, 0.2412, 0.2713], ["Ge", 0.4029, 0.3809, 0.9741], ["O", 0.6789, 0.6757, 0.5638], ["O", 0.416, 0.9428, 0.7809], ["O", 0.7628, 0.4296, 0.2882], ["O", 0.2781, 0.0377, 0.1373], ["O", 0.8493, 0.5973, 0.6903], ["O", 0.046, 0.7037, 0.7518], ["O", 0.4059, 0.9046, 0.2814], ["O", 0.9222, 0.3758, 0.0987], ["O", 0.9687, 0.3868, 0.6428], ["Ga", 0.9996, 0.5551, 0.7039], ["Ga", 0.8494, 0.5184, 0.3822], ["O", 0.864, 0.8741, 0.2538], ["O", 0.4796, 0.1377, 0.1732], ["Ge", 0.0027, 0.8306, 0.2505], ["O", 0.4801, 0.4725, 0.8792], ["Ga", 0.9986, 0.8488, 0.7269], ["O", 0.0817, 0.8871, 0.5884], ["Ga", 0.4049, 0.8093, 0.415], ["Ga", 0.7436, 0.8059, 0.6122], ["Ge", 0.7323, 0.5429, 0.6255], ["Ga", 0.0664, 0.3396, 0.1535], ["O", 0.1716, 0.8786, 0.8046], ["O", 0.9938, 0.1976, 0.797], ["O", 0.828, 0.0013, 0.0469], ["O", 0.127, 0.5323, 0.613], ["Ga", 0.0946, 0.5683, 0.325], ["O", 0.4655, 0.8802, 0.541], ["O", 0.5696, 0.5036, 0.4131], ["Ge", 0.5622, 0.2622, 0.1722], ["Ga", 0.2833, 0.3021, 0.4013], ["O", 0.6956, 0.8716, 0.4589]]}, "run_times": ["r²SCAN and HSE06 on the channel's crystal in our DFT code (4 atoms): 11 s on 16 vCPUs (Intel Xeon).", "melt, quench and vibrations of the glass with PET-MAD, 6 runs (116 atoms): 2,116 to 2,447 s each on 4 vCPUs (AMD EPYC).", "r²SCAN relaxation of the glass in our DFT code, 6 runs (116 atoms): 174 to 456 s each on 16 vCPUs (AMD EPYC, Intel Xeon).", "levels of the glass in our DFT code, once with HSE06 and twice with dielectric-dependent PBE0, 6 runs (116 atoms): 401 to 1,393 s each on 16 vCPUs (AMD EPYC).", "melt and quench of the insulator on the channel with PET-MAD, 10 runs (304 atoms): 1,415 to 4,714 s each on 16 vCPUs (AMD EPYC).", "r²SCAN relaxation of the stack in our DFT code, 10 runs (394 atoms): 307 to 777 s each on 16 vCPUs (AMD EPYC, Intel Xeon)."]}